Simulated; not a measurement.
{"formula": "Y6GaSe5", "space_group": "C2/m", "property": "plasma frequency and Fermi velocity", "method": {"name": "r²SCAN", "program": "The DFT code and BoltzTraP2 26.3.1", "known_error": "In our tests on 28 metals, its plasma frequencies missed the measured ones by 13% in the median and were mostly too high, most of all in the magnets Fe and FeSn, at 1.7 and 2.6 times the measured."}, "notes": ["BoltzTraP2 interpolated the bands from 1568 irreducible k-points. The sums over the Fermi surface are at 300 K, without spin–orbit coupling. The plasma frequency is Drude's, unscreened. All electrons are taken to have one mean free path λ, which isn't calculated. Correlations that make electrons heavier are left out."], "values": {"plasma_frequency_eV": 4.15, "rms_fermi_velocity_1e5_m_per_s": 6.77, "resistivity_times_mean_free_path_1e-16_ohm_m2": 19.8, "lowest_plasma_frequency_eV": 4.08, "highest_plasma_frequency_eV": 4.24, "resistivity_times_mean_free_path_along_best_axis_1e-16_ohm_m2": 19.2, "resistivity_times_mean_free_path_along_worst_axis_1e-16_ohm_m2": 20.8}, "structure": {"cell": {"a": 7.109, "b": 12.307, "c": 7.104, "beta": 109.43}, "sites": [["Y", "4i", 0.241, 0, 0.7565], ["Y", "8j", 0.2418, 0.1612, 0.2423], ["Ga", "2a", 0, 0, 0], ["Se", "2d", 0, 0.5, 0.5], ["Se", "4g", 0, 0.3339, 0], ["Se", "4h", 0, 0.1705, 0.5]], "relaxed_in": "r²SCAN", "starting_structure": "a calculated one from the Alexandria database"}, "ground_state": {"method": "r²SCAN", "program": "dft", "energy_above_hull_meV_per_atom": 0, "magnetic_order": "none"}, "notes_on_the_results": {"notes": ["The plasma frequency is 4.24 eV at 5° from the normal to the ab plane, 4.14 along b and 4.08 at 5° from a, with a root mean square of 4.15. On their own k-mesh, these sums have 0.35 states per eV and atom at the Fermi level.", "The resistivity times λ is 19.2 × 10⁻¹⁶ Ω m² at 10° from the normal to the ab plane, 19.4 along b and 20.8 at 10° from a, with a harmonic mean of 19.8."]}, "run_times": {"this_property": ["r²SCAN single point with band energies, 7 runs (12 atoms, 180 k-points): from 19 s (bands at 88 k-points) to 72 s (bands at 1,568 k-points) on 16 vCPUs, summing to 3.8 min.", "BoltzTraP2, band interpolation and Boltzmann transport, 4 runs (12 atoms, 5 bands): from 6 s (88 irreducible k-points) to 12 s (1,568 irreducible k-points) on 4 vCPUs (AMD EPYC), summing to 34 s.", "Together these used 64 vCPU-minutes."]}}